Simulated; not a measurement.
{"formula": "NbPd4In", "space_group": "C2/m", "property": "Bader charges", "method": {"name": "r²SCAN, with Bader's analysis of the density", "program": "our DFT code", "known_error": "In our tests on over 100 crystals, our DFT code's and VASP's mean charges of an element differed by 0.01 e in the median, and by about 0.3 e at most, in perchlorates, where our DFT code's match a calculation with all the electrons."}, "notes": ["A Bader charge is not an oxidation state: in a salt it's usually smaller, and in an alloy it also counts how the atoms share the space.", "Our own script averages the atoms' charges, and gives any maximum of the density on a bond between two like atoms of a non-metal or metalloid to those atoms.", "Electrons between the atoms, as in an electride, count as an atom's unless the density has a maximum there."], "structure": {"cell": {"a": 9.405, "b": 2.947, "c": 7.589, "beta": 113.86}, "sites": [["Nb", "2a", 0, 0, 0], ["Pd", "4i", 0.3313, 0, 0.1627], ["Pd", "4i", 0.3383, 0, 0.6723], ["In", "2c", 0, 0, 0.5]], "relaxed_in": "r²SCAN", "starting_structure": "a calculated one from the Alexandria database"}, "values": {"mean_charges_e": {"Nb": 1.29, "Pd": -0.5, "In": 0.69}, "mean_basin_volumes_Å3": {"Nb": 13.6, "Pd": 16.9, "In": 15.1}}, "ground_state": {"method": "r²SCAN", "program": "our DFT code", "energy_above_hull_meV_per_atom": 61, "magnetic_order": "none"}, "run_times": {"this_property": ["Our DFT code, r²SCAN single point with Bader charges (6 atoms, 972 k-points): 34 s on 4 vCPUs (AMD EPYC)."]}}